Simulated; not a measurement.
{"formula": "BaYCoMnO5", "space_group": "P4mm", "property": "relaxed structure and formation energy", "method": {"name": "r²SCAN+U (U = 2.3 eV on Co and 1.7 eV on Mn)", "program": "dft", "known_error": "On oxides and halides with a U in our tests, it missed measured formation enthalpies by 0.03 eV per atom and volumes by 1% on average. Its competing phases and elements may have used any of our builds. Put on one zero, their energies agreed within 0.13 meV per atom in nine of ten, but about one magnetic run in fifty ended in another state."}, "notes": ["The hull is built from a list of measured and predicted phases of these elements, in the same method. Most of those were relaxed by a learned potential and then loosely by DFT, which in a few left the potential's cell as it was.", "The energies of the metals with a U, and of O₂, F₂ and Cl₂, each have a shift that is fitted to measured formation enthalpies.", "The states at the Fermi level are averaged over about 0.1 eV.", "A label such as O1 counts that element's sites, in the structure's order.", "The relaxed crystal is itself among the listed phases, one from the Materials Project.", "r²SCAN+U can choose the wrong magnetic order, or give one to a crystal that really has none.", "With a U, an order of the d orbitals can distort a crystal far more than it really does."], "caution": "Some of these results are doubtful; see the notes after them.", "structure": {"cell": {"a": 3.899, "c": 7.587}, "sites": [["Ba", "1a", 0, 0, 0], ["Y", "1a", 0, 0, 0.4823], ["Co", "1b", 0.5, 0.5, 0.2537], ["Mn", "1b", 0.5, 0.5, 0.7241], ["O", "1b", 0.5, 0.5, 0.9886], ["O", "2c", 0.5, 0, 0.3067], ["O", "2c", 0.5, 0, 0.6778]], "relaxed_in": "r²SCAN+U (U = 2.3 eV on Co and 1.7 eV on Mn)", "before_relaxation": {"source": "a calculated one from the Materials Project", "space_group": "Cmm2", "cell": {"a": 7.831, "b": 7.984, "c": 7.771}, "sites": [["Ba", "4c", 0.25, 0.25, 0], ["Y", "4c", 0.25, 0.25, 0.4888], ["Co", "2a", 0, 0, 0.2464], ["Co", "2b", 0, 0.5, 0.2527], ["Mn", "2a", 0, 0, 0.7155], ["Mn", "2b", 0, 0.5, 0.7353], ["O", "2a", 0, 0, 0.9877], ["O", "2b", 0, 0.5, 0.0015], ["O", "4d", 0.2416, 0, 0.6644], ["O", "4d", 0.2669, 0, 0.3061], ["O", "4e", 0, 0.2404, 0.6747], ["O", "4e", 0, 0.2421, 0.3063]]}}, "values": {"formation_energy_eV_per_atom": -2.624, "energy_above_hull_meV_per_atom": 39, "band_gap_eV": 0.0, "states_at_fermi_level_per_eV_per_atom": 0.11, "unenhanced_sommerfeld_coefficient_mJ_per_K2_per_mol_of_atoms": 0.27, "density_g_per_cm3": 6.05, "volume_Å3_per_atom": 12.82, "magnetic_order": "ferrimagnetic", "kind_of_order_is_decided_in_this_method": false, "net_moment_μB_per_formula_unit": 1.52, "dimensions_of_bonding": 3, "is_polar": true, "nearest_neighbours_Å": {"Mn–O": 1.98, "Co–O": 1.99, "Y–O": 2.36, "Ba–O": 2.76}, "neighbours": {"Ba": "12 O (4 at 2.76, 4 at 3.04 and 4 at 3.13 Å) [BaO₁₂ cuboctahedron]", "Y": "8 O (4 at 2.36 and 4 at 2.45 Å) [YO₈ cube]", "Co": "5 O (4 at 1.99 and 1 at 2.01 Å) [CoO₅ square pyramid]", "Mn": "5 O (4 at 1.98 and 1 at 2.01 Å) [MnO₅ square pyramid]", "O1": "1 Mn at 2.01 Å, 1 Co at 2.01 Å (Mn–O–Co 180°) and 4 Ba at 2.76 Å", "O2": "2 Co at 1.99 Å (157° apart), 2 Y at 2.36 Å and 2 Ba at 3.04 Å", "O3": "2 Mn at 1.98 Å (160° apart), 2 Y at 2.45 Å and 2 Ba at 3.13 Å"}, "shortest_distances_of_other_pairs_Å": {"Y–Co": 3.26, "Y–Mn": 3.31, "Ba–Co": 3.36, "Ba–Mn": 3.46, "Co–Mn": 3.57, "Ba–Y": 3.66, "Ba–Ba": 3.9, "Y–Y": 3.9, "Co–Co": 3.9, "Mn–Mn": 3.9}, "lowest_mixture_of_other_formulas": [{"formula": "BaYMnO4", "space_group": "Pnma", "share_of_atoms": 0.778, "formation_energy_eV_per_atom": -3.072, "structure_is_by_analogy": true}, {"formula": "CoO", "space_group": "P6_3mc", "share_of_atoms": 0.222, "formation_energy_eV_per_atom": -1.233, "structure_is_from": "the Materials Project"}], "energy_above_that_mixture_meV_per_atom": 39}, "notes_on_the_results": {"notes": ["DFT reaches this structure both by itself and after a learned potential has taken the relaxation's first steps. No distortion of lower symmetry was looked for, except any that an order of spins or orbitals brings, so the crystal may be unstable against one.", "The crystal's relaxation began in space group Cmm2 with 18 atoms in the primitive cell, and ended within 0.03 Å of the higher symmetry of space group P4mm.", "Through its 12 O, Ba shares faces with 4 Ba, 2 Y, 4 Co and 4 Mn, and corners with 4 Ba and 8 Y. Through its 8 O, Y shares faces with 2 Ba, edges with 4 Y, 4 Co and 4 Mn, and corners with 8 Ba. Through its 5 O, Co shares faces with 4 Ba, edges with 4 Y, and corners with 4 Co (Co–O–Co 157°) and 1 Mn. Through its 5 O, Mn shares faces with 4 Ba, edges with 4 Y, and corners with 1 Co and 4 Mn (Mn–O–Mn 160°).", "The formation energy is relative to bcc Ba, hcp Y (ferromagnetic in r²SCAN, unlike the real metal; the moments lower that metal by about 40 meV per Y atom), Co's fitted energy, Mn's fitted energy and O₂'s fitted energy.", "Another structure of this formula, one from the Materials Project in space group P4/nmm, lies 30 meV per atom below the crystal. That structure has a formation energy of −2.655 eV per atom and 12.8 Å³ per atom, and is listed with 18 atoms in its primitive cell. On its own mesh of k-points, that structure's gap is 1.9 eV in r²SCAN+U (a full calculation may find another magnetic order, and a gap that differs by about 1 eV).", "The CoO in the mixture lies 4 meV per atom below its usual form, which is in space group Fm-3m (COD 1533087).", "Occupations of the d shells' natural orbitals, out of 1 for each spin, with U = 2.3 eV on Co and 1.7 eV on Mn: Co, majority 1.00 × 2, 0.99, 0.98, 0.91 and minority 0.99 × 2, 0.18, 0.14, 0.08; Mn, majority 1.00, 0.99 × 2, 0.96, 0.63 and minority 0.19, 0.15, 0.08 × 2, 0.07.", "The electrons with a U may settle in several states, and this is the lowest that a search found in this cell. The orbitals with a U have less symmetry than the starting structure, and the atoms were free to follow.", "Its electrons could fill whole bands, but these overlap the next by at least 1.84 eV.", "The crystal comes out as a metal with its U, which suits insulators: a U favours moments, and an order of charges or orbitals that would open a gap can be missed."]}, "run_times": {"relaxation_and_ground_state": ["The learned potential PET-OMat, first guess at the structure, which DFT may not use (18 atoms): 10 s on 4 vCPUs (AMD EPYC).", "r²SCAN+U single point, 3 runs (18 atoms, spin-polarised): from 60 s (32 k-points) to 69 s (36 k-points) on 4 vCPUs (AMD EPYC), summing to 3.3 min.", "r²SCAN+U search for the lowest filling of the orbitals, 4 runs (18 atoms, spin-polarised, light settings): from 30 s (12 k-points) to 11 min (16 k-points) on 4 vCPUs (AMD EPYC), summing to 28 min.", "r²SCAN+U single point, 6 runs (18 atoms, spin-polarised): from 16 s (24 k-points, light settings) to 69 s (36 k-points) on 4 vCPUs (AMD EPYC), summing to 4.0 min.", "r²SCAN+U single point, 27 runs (spin-polarised): from 19 s (18 atoms, 108 k-points, light settings) to 3.6 min (36 atoms, 54 k-points, light settings) on 16 vCPUs, summing to 30 min.", "r²SCAN+U relaxation, 9 runs (spin-polarised): from 45 s (18 atoms, 32 k-points, 11 steps) to 8.2 min (36 atoms, 100 k-points, 15 steps) on 16 vCPUs (AMD EPYC), summing to 22 min.", "r²SCAN+U single point with band energies (9 atoms, 800 k-points, bands at 512 k-points, spin-polarised): 52 s on 16 vCPUs (AMD EPYC).", "Together these used 16 vCPU-hours."]}}